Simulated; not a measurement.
{"guest": "H", "face": "Pd(100)", "about": "H in place of Pd, from the face inwards. That bears on whether it gathers at the face of a growing film of Pd, or is buried in it.", "method": "Plane-wave PAW DFT in VASP 6.6.1, with its usual datasets at 450 eV. rev-vdW-DF2 made the structures, from the proposals of the learned potential PET-MAD. RPBE, BEEF-vdW and r²SCAN+rVV10 are single points on those, with all lengths scaled to each one's own lattice. The face is an ideal one, in a small cell with no other defect, and energies are electronic unless they say otherwise. The slab is Pd48, 9.7 Å thick with its lowest 16 atoms held, in a cell of 0.61 nm² by 23.3 Å. Its k-mesh is 3×3 for structures and 5×5 for energies, which are extrapolated from a Gaussian smearing of 0.2 eV, and have a dipole correction. The slab's runs have no spin, and each state was tested for a magnet from one start in rev-vdW-DF2. Against rev-vdW-DF2's, lengths are +1.8% in RPBE, +1.8% in BEEF-vdW, -0.3% in r²SCAN+rVV10. The guest is counted from ½ H2, in the gas, and the atom that it replaces from solid Pd.", "search": "One Pd atom was replaced in each of 3 of its planes. At each site, PET-MAD relaxed 32 starts up to 1.5 Å off the site, and DFT the lowest one or two that stayed within 2.4 Å of it and left the other atoms on theirs. Any structure in which whole planes of the film had slid was set aside, even if lower, since these values are for the unfaulted film. The guest may be lower between the atoms, on top of the face, or where a neighbour has filled the site, none of which is sought here, and nor is any barrier.", "known_errors": ["Our check against measurements, mostly quoted ones, had only lone atoms in pure metals, with no halogen and only two on a lattice site. It added the interstitials' zero-point energies. For the deepest H's energy against the enthalpy of solution in the bulk, in 14 cases (H), rev-vdW-DF2 was off by a mean 0.11 eV (24% of their mean size), and by 21% in the changes between them, which met our mark. The first figure is 42% in RPBE, 52% in BEEF-vdW and 23% in r²SCAN+rVV10. For the face's state against the deepest, beside the enthalpy of segregation, in 15 cases (C, S, Si and H), rev-vdW-DF2 was off by a mean 0.29 eV (23% of their mean size), and by 56% in the changes between them, which missed our mark. The first figure is 25% in RPBE, 25% in BEEF-vdW and 30% in r²SCAN+rVV10. Those on a lattice site were off by 0.70 eV (50%) and 0.75 eV (79%), against measurements that we had marked beforehand as weak.", "In random samples, the differences between a case's states and tops moved by a mean 0.01 eV (1% of their mean size) and at most 0.10 eV, in 174 cases, with two more k-points each way in rev-vdW-DF2. Lone atoms' formation energies then moved by a mean 0.01 eV (1% of their mean size) and at most 0.14 eV, in 171 cases. The Bader charges' grid wasn't tested.", "Our DFT code, a second code with its own datasets, differed on the energies between states and tops by a mean 0.02 eV (1% of their mean size) and at most 0.14 eV, in 122 cases, and in r²SCAN+rVV10 by a mean 0.02 eV (1% of their mean size) and at most 0.15 eV, in 122 cases. It didn't repeat the formation energies.", "On lattice sites, a larger slab moved those differences in rev-vdW-DF2 by a mean 0.11 eV (13% of their mean size) and at most 0.53 eV, in 18 cases, and the formation energies by a mean 0.09 eV (5% of their mean size) and at most 0.59 eV, in 20 cases.", "Between the atoms, a larger slab moved those differences in rev-vdW-DF2 by a mean 0.08 eV (4% of their mean size) and at most 0.37 eV, in 9 cases, and the formation energies by a mean 0.05 eV (4% of their mean size) and at most 0.20 eV, in 9 cases.", "With three times the starts, on the same potential, 1 of 119 states and 1 of 15 tops were new or over 0.05 eV lower."], "sites": [{"site_under_the_outermost_atoms_Å": 0.0, "the_guest_lies": "at the side of the vacancy, whose own cost these energies include", "formation_energy_eV": {"rev-vdW-DF2": 0.18, "RPBE": 0.19, "BEEF-vdW": 0.33, "r²SCAN+rVV10": 0.12, "range": "0.21 eV, 102% of their mean size", "signs": "agree"}, "energy_over_that_at_3.9_Å_eV": {"rev-vdW-DF2": -0.8, "RPBE": -0.68, "BEEF-vdW": -0.7, "r²SCAN+rVV10": -0.77, "range": "0.12 eV, 16% of their mean size", "signs": "agree"}, "in_rev-vdW-DF2": {"move_off_the_site_Å": 2.16, "height_over_the_clean_face's_outermost_atoms_Å": 0.11, "nearest_neighbours_Å": {"Pd": [1.8, 1.97, 2.0, 2.01]}, "bader_charge_e": -0.07, "largest_move_of_a_film_atom_Å": 0.07, "it_and_its_neighbours_Å": "H 0.00 0.00 0.11; Pd -0.02 1.80 0.02; Pd 1.96 -0.19 0.00; Pd -1.99 -0.19 0.00; Pd -0.01 -0.25 -1.88"}}, {"site_under_the_outermost_atoms_Å": 1.9, "the_guest_lies": "at the side of the vacancy, whose own cost these energies include", "formation_energy_eV": {"rev-vdW-DF2": 0.62, "RPBE": 0.54, "BEEF-vdW": 0.75, "r²SCAN+rVV10": 0.5, "range": "0.25 eV, 41% of their mean size", "signs": "agree"}, "energy_over_that_at_3.9_Å_eV": {"rev-vdW-DF2": -0.36, "RPBE": -0.33, "BEEF-vdW": -0.28, "r²SCAN+rVV10": -0.38, "range": "0.10 eV, 30% of their mean size", "signs": "agree"}, "in_rev-vdW-DF2": {"move_off_the_site_Å": 2.18, "height_over_the_clean_face's_outermost_atoms_Å": 0.25, "nearest_neighbours_Å": {"Pd": [1.94, 1.94, 1.94, 1.94]}, "bader_charge_e": -0.07, "largest_move_of_a_film_atom_Å": 0.11, "it_and_its_neighbours_Å": "H 0.00 0.00 0.25; Pd 0.00 -1.91 -0.10; Pd -1.91 0.00 -0.10; Pd 0.00 1.91 -0.10; Pd 1.91 0.00 -0.10"}}, {"site_under_the_outermost_atoms_Å": 3.9, "the_guest_lies": "at the side of the vacancy, whose own cost these energies include", "formation_energy_eV": {"rev-vdW-DF2": 0.98, "RPBE": 0.87, "BEEF-vdW": 1.03, "r²SCAN+rVV10": 0.88, "range": "0.16 eV, 17% of their mean size", "signs": "agree"}, "in_rev-vdW-DF2": {"move_off_the_site_Å": 1.35, "height_over_the_clean_face's_outermost_atoms_Å": -3.12, "nearest_neighbours_Å": {"Pd": [1.8, 1.8, 1.81]}, "bader_charge_e": -0.01, "largest_move_of_a_film_atom_Å": 0.08, "it_and_its_neighbours_Å": "H 0.00 0.00 -3.12; Pd 1.13 -0.82 -1.99; Pd -0.82 1.13 -1.99; Pd 1.14 1.14 -3.94"}}], "run_times": ["rev-vdW-DF2 single points on a crystal at several volumes in VASP (1 atoms): 374 s on 16 vCPUs (AMD EPYC).", "RPBE single points on a crystal at several volumes in VASP (1 atoms): 25 s on 16 vCPUs (AMD EPYC).", "BEEF-vdW single points on a crystal at several volumes in VASP (1 atoms): 225 s on 16 vCPUs (Intel Xeon).", "r²SCAN+rVV10 single points on a crystal at several volumes in VASP (1 atoms): 84 s on 16 vCPUs (AMD EPYC).", "a search with the learned potential PET-MAD, 4 runs (48 atoms): 31 to 58 s each on 16 vCPUs (AMD EPYC, Intel Xeon).", "rev-vdW-DF2 relaxation of a slab in VASP, with the learned potential PET-MAD choosing the steps, 8 runs (48 atoms): 393 to 671 s each on 16 vCPUs (AMD EPYC, Intel Xeon).", "rev-vdW-DF2 single point on a slab in VASP, with Bader's charges by critic2, 6 runs (48 atoms): 443 to 966 s each on 16 vCPUs (AMD EPYC, Intel Xeon).", "RPBE, BEEF-vdW and r²SCAN+rVV10 single points on a slab in VASP, 4 runs (48 atoms): 2,426 to 3,683 s each on 16 vCPUs (AMD EPYC, Intel Xeon).", "rev-vdW-DF2 test for spin in VASP, 4 runs (48 atoms): 1,107 to 1,599 s each on 16 vCPUs (AMD EPYC, Intel Xeon).", "rev-vdW-DF2 relaxation of a molecule, and its single points in four functionals, in VASP (2 atoms): 132 s on 16 vCPUs (AMD EPYC)."]}